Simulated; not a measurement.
{"formula": "V3Al", "space_group": "Pm-3n", "property": "magnetic ground state among collinear orders", "method": {"name": "r²SCAN", "program": "dft", "known_error": "On metals of V to Ni other than oxides and halides in our tests, it told rightly whether a magnet has a net moment or is an antiferromagnet in 82 of 96, made strong magnets' net moments 14% too large on average, and gave moments to 13 of 22 that have no magnetic order."}, "notes": ["The moments are spins alone, and a site's is that within a sphere whose radius is about 0.4 of its atom's shortest bond.", "A real form can lie above another if it is made at high pressure or temperature. DFT can also misrank two forms, as r²SCAN puts rutile above anatase, and hcp Co above bcc.", "r²SCAN can give a metal moments that are too large, or that the real one lacks, and can choose the wrong order."], "caution": "Some of these results are doubtful; see the notes after them.", "values": {"magnetic_order": "antiferromagnetic", "kind_of_order_is_decided_in_this_method": true, "net_moment_μB_per_formula_unit": 0.0, "site_moments_μB": {"V": [1.17, -1.17]}, "list_of_orders": [{"order": "spins opposed in 2/3 of the V–V pairs at 2.39 Å, 2/3 at 2.93 Å and 2/3 at 4.79 Å (0.4 to 1.0 μB on V)", "energy_meV_per_magnetic_atom": -2.5}, {"order": "spins opposed in all of the V–V pairs at 2.39 Å and 2/3 at 4.79 Å (1.0 μB on only 1/3 of the V)", "energy_meV_per_magnetic_atom": -2.1}, {"order": "parallel spins (0.4 μB on V)", "energy_meV_per_magnetic_atom": 0}, {"order": "the ground state's order (spins opposed in all of the V–V pairs at 2.39 Å, half at 2.93 Å and none at 4.79 Å)", "energy_meV_per_magnetic_atom": 12.3}]}, "structure": {"cell": {"a": 4.843}, "sites": [["V", "6c", 0.25, 0, 0.5], ["Al", "2a", 0, 0, 0]], "relaxed_in": "r²SCAN", "starting_structure": "a calculated one from the Materials Project"}, "ground_state": {"method": "r²SCAN", "program": "dft", "energy_above_hull_meV_per_atom": 96}, "notes_on_the_results": {"notes": ["By their coarse meshes of k-points, the list's energies can be several meV off.", "The crystal lies 96 meV per atom above another structure of this formula, one from our own calculations in space group Fm-3m.", "Spins are opposed in all of the V–V pairs at 2.42 Å and in half at 2.97 Å. The spins form alternating (111) layers, 1.4 Å apart.", "This is the lowest state found from 13 collinear starts. The list's distances and energies, per V, are from rougher runs with fewer k-points, on the structure relaxed from parallel spins. With the two compared states relaxed and with the full k-points, this state lies 14.9 meV per V below parallel spins. The order that is lowest in the list ends 10.5 meV per V above this one. The list leaves out further states, from +13.0 up.", "In its magnetic order, a distortion strains the crystal by up to 0.9% and shifts atoms by up to 0.06 Å, which is averaged out in the structure that is given."]}}